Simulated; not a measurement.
{"formula": "MgZnSe2", "space_group": "Pmn2_1", "property": "point defect", "of": {"defect": "interstitial Se"}, "method": {"name": "r²SCAN+rVV10 supercell at one k-point, searched from several starting structures in PBEsol, corrected for its size, and set against HSE06's band edges", "program": "VASP 6.6.1, with our DFT code for the band edges and the permittivity, and pydefect 0.10.1 for the correction", "known_error": "This sort of defect wasn't checked systematically, but donors' levels deeper than 0.1 eV were 0.4 eV from measured ones on average, and anion vacancies' 0.6 eV, and localised holes were up to 0.8 eV too deep; formation energies were 0.5 eV off for Schottky and Frenkel pairs, nearly all in halides, and a like calculation of neutral oxygen vacancies was 0.8 eV off."}, "notes": ["Charges from +4 to −2 were calculated, in a supercell of 48 atoms whose images lie 10.0 Å apart. There, at one mean-value k-point, away from Γ, VASP relaxed 25 defect structures with PBEsol, and then, with r²SCAN+rVV10, the best at each charge that the defect held. A relaxation stops, often at its first step in the second functional, once it is predicted to gain under 4 meV more in the first or 8 meV in the second, and that gain is counted. One that runs out of steps may have up to 50 meV left. The size correction (after Kumagai and Oba) uses a static permittivity of 7.8 to 8.0 by axis.", "The remaining notes are on the crystal's structure and ground state.", "The gap in r²SCAN+rVV10 is typically 20 to 30% too narrow, by our tests."], "caution": "Some of these results are doubtful; see the notes after them.", "values": {"host_band_gap_eV": 2.98, "stable_charges": [1, 0, -1], "transition_levels": [{"charges": "+1/0", "above_valence_band_eV": 0.46, "below_conduction_band_eV": 2.52}, {"charges": "0/-1", "above_valence_band_eV": 2.88, "below_conduction_band_eV": 0.1}], "formation_energy_with_fermi_level_at_valence_band_top_eV": {"+1": 1.43, "0": 1.89, "-1": 4.76, "-2": 7.77}, "formation_energy_with_fermi_level_in_mid_gap_eV": 1.89, "growth_for_these_energies": {"favours_the_defect": "most", "chemical_potentials_from_elements_at_0_K_eV": {"Se": -0.07}, "in_equilibrium_with": ["the phases into which the crystal would decompose, in its place", "solid MgSe from the Materials Project", "solid MgSe₂ from the Materials Project"]}, "opposite_growth": {"chemical_potentials_from_elements_at_0_K_eV": {"Se": -1.66}, "in_equilibrium_with": ["the phases into which the crystal would decompose, in its place", "elemental Zn", "solid ZnSe from the Materials Project"], "adds_to_formation_energy_eV": 1.59}, "unpaired_electrons": {"+1": 1, "0": 0, "-1": 1}, "capture_of_a_carrier": {"charge_before": 1, "captures": "electron", "zero_phonon_line_eV": 2.52, "relaxation_energy_eV": 0.44, "mean_phonon_energy_meV": null, "huang_rhys_factor": null, "classical_barrier_to_nonradiative_capture_eV": null, "emission_peak_if_radiative_eV": 2.08, "emission_width_at_300_K_eV": 0.36}}, "structure": {"cell": {"a": 4.08, "b": 8.203, "c": 5.783}, "sites": [["Mg", "2a", 0, 0.1315, 0], ["Zn", "2a", 0, 0.6188, 0.004], ["Se", "2a", 0, 0.3832, 0.264], ["Se", "2a", 0, 0.8679, 0.2374]], "relaxed_in": "r²SCAN+rVV10", "starting_structure": "a calculated one from the Alexandria database"}, "ground_state": {"method": "r²SCAN+rVV10", "program": "our DFT code", "energy_above_hull_meV_per_atom": 25, "magnetic_order": "none"}, "notes_on_the_results": {"notes": ["Aligned by the mean electrostatic potential, HSE06's valence-band top lies 0.34 eV below r²SCAN+rVV10's, and its conduction-band bottom 0.16 eV above r²SCAN+rVV10's, whose gap is 2.48 eV with the supercell's settings. Unless it is said below, a deep level stays put while those edges move, so its depth changes by that edge's shift.", "At a charge of −2, it has 1 Zn at 2.32 Å and 3 Mg at 2.46 Å. At a charge of 0, it has 1 Zn at 2.38 Å, 1 Se at 2.38 Å and 2 Mg at 2.65 to 2.71 Å, and one Se atom has moved 1.3 Å away from it. At a charge of +1, with one unpaired electron and 63% of the atoms' spin on two Se, it has 1 Se at 2.31 Å, 2 Zn at 2.47 to 2.61 Å and 1 Mg at 2.71 Å, and one Se atom has moved 1.3 Å away from it. At a charge of −1 the defect has the localised hole. It is shared by two Se, which close from 3.19 to 2.80 Å and hold 43% and 32% of its orbital.", "These energies put the crystal 25 meV per atom above its competing phases of other formulas, which is within the functional's error, so it is taken as level with them, which narrows the chemical potentials' range or fixes them. From its element at 0 K, whatever else that would form, it costs 0.07 eV less.", "At a charge of +1 the defect can capture an electron from the conduction-band bottom, which frees 2.52 eV. The atoms then rearrange, by 39.1 amu^½ Å in mass-weighted distance, and give 0.44 eV to phonons, so the emission peaks at 2.08 eV. Of that relaxation, 0.11 eV is the correction for the cell's size, mostly for the ions' polarisation beyond it. The motion and its forces are only those within the cell. An atom moves by 1.5 Å or more, so that distance is too long if a like site lies nearer. By the forces that set off that motion, the phonons' mean energy is 21 meV, and so the Huang–Rhys factor is 21. That makes the band 0.22 eV wide at half its height in the cold, and 0.36 eV at 300 K. The two states' parabolas cross 2.4 eV up, which is the classical barrier to capture without light. Any error in HSE06's gap passes into these energies. One pair of parabolas doesn't describe so long a move, so the phonons' energy, the Huang–Rhys factor and the barrier can't be trusted. In our tests in GaN, this method's emission peaks were 0.15 to 0.9 eV too low.", "The level (0/−1) lies so near the conduction-band bottom that the charge −1 may not be stable. Each charge's spin was chosen at a k-point that splits degenerate levels, and in PBEsol unless another came close there, so a higher one may be the true one. Only its likeliest places were calculated, so a lower one may have been missed. Only the nearest neighbours are listed, so longer bonds may be left out. HSE06 often makes so wide a gap too narrow, by a few tenths of an eV or, in the widest, by over 2 eV, so levels may lie further from one edge or both than is given, and one just inside the true gap may be missed. The edges' error also passes into the formation energies of charged states, and of those with a shallow or localised carrier.", "Another form of this crystal is 1 meV per atom lower, so this one may be unstable to a distortion that this supercell can't hold."]}, "run_times": {"this_property": ["Our DFT code, r²SCAN single point, 2 runs (8 atoms): 10 s (48 k-points) and 13 s (210 k-points) on 4 vCPUs.", "Our DFT code, r²SCAN single point with band energies, 3 runs (8 atoms): from 6 s (48 k-points, bands at 4 k-points) to 13 s (48 k-points, bands at 87 k-points) on 4 vCPUs (AMD EPYC), summing to 26 s.", "Our DFT code, HSE06 single point (8 atoms, 64 k-points): 44 s on 16 vCPUs (Intel Xeon).", "Our DFT code, r²SCAN DFPT Γ-point phonons, permittivity and Born charges with their ground state (8 atoms, 80 k-points, 350-point k-mesh for the density and further k-points of its own for the field's response): 2.2 min on 4 vCPUs (AMD EPYC 9R45).", "pydefect, finite-size charge corrections, 35 runs: 2 to 4 s each on 4 vCPUs, summing to 78 s.", "Its runs, timed or not, include those on the perfect crystal, and any on an element, but not those behind its hull of competing phases."]}}